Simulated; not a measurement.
{"formula": "Ti5Si2P", "space_group": "I4/mcm", "property": "relaxed structure and formation energy", "method": {"name": "r²SCAN", "program": "dft", "known_error": "On alloys and other crystals with few anions or none in our tests, it missed measured formation enthalpies by 0.05 eV per atom and volumes by 1.5% on average. Its competing phases and elements may have used any of our builds. Put on one zero, their energies agreed within 0.13 meV per atom in nine of ten, but about one magnetic run in fifty ended in another state."}, "notes": ["A learned potential took the relaxation's first steps, and DFT finished it. No distortion of lower symmetry was looked for, except any that an order of spins or orbitals brings, so the crystal may be unstable against one.", "The hull is built from a list of measured and predicted phases of these elements, in the same method. Most of those were relaxed by a learned potential and then loosely by DFT, which in a few left the potential's cell as it was.", "In our tests the cohesive energies of 22 transition metals missed by 0.4 eV per atom on average, and a compound carries its elements' errors in proportion.", "The states at the Fermi level are averaged over about 0.1 eV.", "A label such as Ti1 counts that element's sites, in the structure's order.", "Our list of phases has no other structure of this formula, so none was compared."], "values": {"formation_energy_eV_per_atom": -0.9, "energy_above_hull_meV_per_atom": 49, "cohesive_energy_eV_per_atom": 5.42, "band_gap_eV": 0.0, "states_at_fermi_level_per_eV_per_atom": 0.77, "unenhanced_sommerfeld_coefficient_mJ_per_K2_per_mol_of_atoms": 1.81, "density_g_per_cm3": 4.54, "volume_Å3_per_atom": 14.94, "magnetic_order": "none", "dimensions_of_bonding": 3, "is_polar": false, "nearest_neighbours_Å": {"Si–Si": 2.4, "Ti–Si": 2.52, "Ti–P": 2.66}, "neighbours": {"Ti1": "4 Si at 2.52 Å, 2 P at 2.88 Å and 8 Ti at 2.98 Å", "Ti2": "3 Si (1 at 2.55 and 2 at 2.60 Å), 2 P at 2.66 Å and 11 Ti at 2.74 to 3.50 Å", "Si": "1 Si at 2.40 Å and 8 Ti (2 at 2.52, 2 at 2.55 and 4 at 2.60 Å)", "P": "10 Ti (8 at 2.66 and 2 at 2.88 Å)"}, "lowest_mixture_of_other_formulas": [{"formula": "Ti5Si3", "space_group": "P6_3/mcm", "share_of_atoms": 0.6, "formation_energy_eV_per_atom": -0.802, "structure_is_from": "the Materials Project"}, {"formula": "Ti7P4", "space_group": "C2/m", "share_of_atoms": 0.344, "formation_energy_eV_per_atom": -1.225, "structure_is_from": "the Materials Project"}, {"formula": "Ti5Si4", "space_group": "P4_12_12", "share_of_atoms": 0.056, "formation_energy_eV_per_atom": -0.819, "structure_is_from": "the Materials Project"}], "energy_above_that_mixture_meV_per_atom": 49}, "structure": {"cell": {"a": 6.442, "c": 11.516}, "sites": [["Ti", "4c", 0, 0, 0], ["Ti", "16l", 0.1648, 0.6648, 0.1521], ["Si", "8h", 0.3686, 0.8686, 0], ["P", "4a", 0, 0, 0.25]], "relaxed_in": "r²SCAN", "before_relaxation": {"source": "a calculated one from the Alexandria database", "space_group": "I4/mcm", "cell": {"a": 6.463, "c": 11.512}, "sites": [["Ti", "4c", 0, 0, 0], ["Ti", "16l", 0.1648, 0.6648, 0.1523], ["Si", "8h", 0.3684, 0.8684, 0], ["P", "4a", 0, 0, 0.25]]}}, "notes_on_the_results": {"notes": ["The formation energy is relative to ω-Ti (lower in r²SCAN than its usual form), diamond Si and black P (measured enthalpies usually start from red P or else from white P, which lies higher).", "No lower state came from starting with parallel or opposed spins."]}, "run_times": {"relaxation_and_ground_state": ["The learned potential PET-MAD, first guess at the structure, which DFT may not use (16 atoms): 14 s on 4 vCPUs (Intel Xeon).", "r²SCAN single point, 9 runs (16 atoms): from 9 s (147 k-points, light settings) to 38 s (147 k-points, spin-polarised, light settings) on 4 vCPUs (AMD EPYC), summing to 2.9 min.", "r²SCAN single point, 4 runs (spin-polarised, light settings): from 12 s (16 atoms, 147 k-points) to 17 s (32 atoms, 64 k-points) on 16 vCPUs (AMD EPYC), summing to 58 s.", "r²SCAN relaxation (16 atoms, 200 k-points, 5 steps): 9 s on 16 vCPUs (AMD EPYC).", "r²SCAN single point with band energies (16 atoms, 200 k-points, bands at 90 k-points): 10 s on 16 vCPUs (AMD EPYC).", "Together these used 33 vCPU-minutes."]}}